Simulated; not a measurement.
{"formula": "V2Pt9Ag", "space_group": "P4/mmm", "property": "altermagnetism and spin splitting", "method": {"name": "r²SCAN", "program": "dft", "known_error": "Its classing of a given order agreed with a second analysis for all 137 antiferromagnets in our tests, so it is as sure as the calculated order and structure."}, "notes": ["The values leave out spin–orbit coupling.", "The remaining notes are on the crystal's structure and ground state.", "r²SCAN can give a metal moments that are too large, or that the real one lacks, and can choose the wrong order."], "structure": {"cell": {"a": 3.91, "c": 11.801}, "sites": [["V", "2g", 0, 0, 0.3284], ["Pt", "1c", 0.5, 0.5, 0], ["Pt", "2e", 0, 0.5, 0.5], ["Pt", "2h", 0.5, 0.5, 0.338], ["Pt", "4i", 0, 0.5, 0.1762], ["Ag", "1a", 0, 0, 0]], "relaxed_in": "r²SCAN", "starting_structure": "a calculated one from the Alexandria database"}, "values": {"is_altermagnet": false, "largest_spin_moment_within_a_sphere_μB": 1.33}, "ground_state": {"method": "r²SCAN", "program": "dft", "energy_above_hull_meV_per_atom": 5, "magnetic_order": "antiferromagnetic"}, "notes_on_the_results": {"notes": ["In the calculated order, spins are parallel out to 6.85 Å, and opposed in all of the V–V pairs at 7.75 Å and in none at 7.82 Å. The real crystal's pattern can be another.", "It isn't an altermagnet, since a translation takes one spin's atoms to the other's, which makes the two spins' bands the same at every k-point. None of the orders that were searched is one."]}}